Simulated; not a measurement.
{"material": "ZrAg on Si(001)", "family": "metallic compounds on silicon and germanium", "design": {"semiconductor": "Si", "face": "(001)", "contact": "ZrAg"}, "name": "ZrAg on Si(001)", "semiconductor": "Si", "semiconductor_face": "(001)", "contact": "ZrAg", "contact_structure": "relaxed from COD 1509569", "contact_space_group": "P4/nmm", "spin": "none, so any magnetic order is left out", "terminating_element": null, "segregated_element": null, "method": "Periodic cells of alternating semiconductor and contact, each with two interfaces and its own orientation of the contact, which takes the strain. The learned potential PET-MAD chose each cell's endings and arrangement. Our DFT code then relaxed all but the semiconductor's middle in r²SCAN (PAW, 480 eV). A barrier joins r²SCAN's Fermi level to the bulk's HSE06 band edges through the electrostatic potential in that middle, with spin–orbit coupling in the valence edge. It and the interface energy are means of the cell's two interfaces. The interface energy is against the bulk semiconductor and the strained contact, whose strain energy is the learned potential's, at the chemical potentials given, which are in the middle of any range that is left free, and against the pure element for any added atoms. That with no reservoir has each cell at the potentials that favour it least, of those that the two crystals allow. A relaxation has settled once its forces are under 0.12 eV/Å and the next step promises under 0.03 eV, or once they are under 0.35 eV/Å and two steps have gained under 0.03 eV.", "check_against_measurements": {"summary": "This method failed its comparison with measurements on such contacts. Against published barriers of 12 compound contacts on Si and Ge, half of them sputtered nitrides and most with one reading, it was 0.30 eV off (root mean square). The difference between two contacts was 0.36 eV off, which is worse than the 0.26 eV of predicting none, and had the right sign in only 7 of 18 pairs that differ by 0.2 eV or more. Three of the nitrides, including the worst miss, had an amorphous layer at the interface, which the calculation lacks, but it fails without them too. SiGe and interface energies are unchecked. So these values are this method's, and aren't known to be a real contact's.", "properties": {}}, "notes": ["every interface is clean and at 0 K; the search lets the outer 3 to 4 Å of each crystal mix, which for a reactive metal can take up most or all of the contact, as that may be only 11 Å thick", "the search is short and can miss the lowest arrangement, and the barriers have no image lowering or band bending", "the k-mesh is shifted to leave out the zone's centre, so states at a band's very edge aren't sampled; a negative barrier means that the Fermi level lies in the band, and its size is rough", "VASP supplied the band edges' small steps from the k-mesh to the true extrema, and the spin–orbit shift"], "caution": "Some of these results are doubtful; see the notes after them.", "electron_barrier_eV": 0.18, "hole_barrier_eV": 0.94, "hse06_band_gap_eV": 1.12, "interface_energy_J_per_m2": -0.97, "interface_energy_with_no_reservoir_J_per_m2": -0.78, "values_are": "means over the cells", "cells_without_a_result": 0, "barrier_standard_error_eV": 0.14, "barrier_standard_error_is": "from the 0.14 eV by which such a contact's cells usually scatter", "chemical_potentials_against_the_elements_eV": {"Si": 0.0, "Zr": -0.13, "Ag": -0.13}, "cells": [{"contact_face": "(001)", "contact_strains_percent": [-1.1, -1.1], "area_angstrom2": 59.2, "formula": "Ag20Si70Zr31", "electron_barrier_eV": 0.18, "hole_barrier_eV": 0.94, "interface_energy_J_per_m2": -0.97, "rough_electron_barriers_at_the_semiconductors_upper_and_lower_faces_from_the_field_in_its_middle_eV": [0.29, 0.08], "depth_of_the_deepest_atom_whose_bonding_differs_from_the_bulks_angstrom": 4.1, "k_mesh": [4, 4, 1], "largest_force_eV_per_angstrom": 0.081, "relaxation_settled": true, "thickest_mixed_layer_angstrom": 4.3, "contact_atoms": 51, "contact_atoms_over_3.6_angstrom_from_the_semiconductors": 24, "structure_from_the_learned_potential": {"lattice_angstrom": [[7.693, 0.0, 0.0], [0.0, 7.693, 0.0], [-1.862, -1.333, 40.249]], "species": ["Zr", "Zr", "Zr", "Zr", "Zr", "Si", "Si", "Si", "Zr", "Zr", "Zr", "Zr", "Si", "Si", "Si", "Si", "Si", "Si", "Si", "Si", "Si", "Si", "Si", "Si", "Si", "Si", "Si", "Si", "Si", "Si", "Si", "Si", "Si", "Si", "Si", "Si", "Si", "Si", "Si", "Si", "Si", "Si", "Si", "Si", "Si", "Si", "Si", "Si", "Si", "Si", "Si", "Si", "Si", "Si", "Si", "Si", "Si", "Si", "Si", "Si", "Si", "Si", "Si", "Si", "Si", "Si", "Si", "Si", "Si", "Si", "Si", "Si", "Zr", "Si", "Zr", "Si", "Si", "Si", "Zr", "Zr", "Zr", "Zr", "Zr", "Si", "Si", "Si", "Zr", "Zr", "Zr", "Zr", "Zr", "Ag", "Ag", "Ag", "Ag", "Ag", "Ag", "Ag", "Ag", "Ag", "Ag", "Zr", "Zr", "Zr", "Zr", "Zr", "Zr", "Zr", "Zr", "Zr", "Zr", "Ag", "Ag", "Ag", "Ag", "Ag", "Ag", "Ag", "Ag", "Ag", "Ag"], "cartesian_positions_angstrom": [[3.9, 0.022, -13.997], [5.451, 4.653, -13.885], [2.383, 3.147, -13.842], [0.915, 6.247, -13.533], [6.954, 1.516, -13.417], [0.036, 3.92, -12.773], [3.508, 5.644, -12.348], [4.298, 2.049, -12.356], [2.142, 0.166, -11.278], [5.614, 7.533, -11.252], [1.983, 3.89, -10.826], [5.713, 3.839, -10.837], [0.068, 5.878, -10.595], [7.652, 1.823, -10.514], [3.907, 1.827, -9.971], [3.818, 5.89, -9.951], [5.944, 5.862, -8.841], [1.79, 1.835, -8.844], [1.741, 5.871, -8.836], [5.951, 1.832, -8.815], [1.896, 3.852, -7.554], [5.81, 3.853, -7.549], [1.89, 0.004, -7.393], [5.798, 7.687, -7.387], [3.85, 3.848, -6.191], [3.844, 0.0, -6.101], [0.007, 3.848, -6.145], [-0.001, 0.0, -6.05], [3.846, 5.77, -4.76], [3.846, 1.923, -4.76], [0.0, 5.77, -4.76], [0.0, 1.923, -4.76], [5.77, 1.923, -3.4], [5.77, 5.77, -3.4], [1.923, 1.923, -3.4], [1.923, 5.77, -3.4], [5.77, 3.846, -2.04], [5.77, 7.693, -2.04], [1.923, 3.846, -2.04], [1.923, 7.693, -2.04], [0.0, 0.0, -0.68], [0.0, 3.846, -0.68], [3.846, 0.0, -0.68], [3.846, 3.846, -0.68], [0.0, 1.923, 0.68], [0.0, 5.77, 0.68], [3.846, 1.923, 0.68], [3.846, 5.77, 0.68], [1.923, 5.77, 2.04], [1.923, 1.923, 2.04], [5.77, 5.77, 2.04], [5.77, 1.923, 2.04], [1.923, 7.693, 3.4], [1.923, 3.846, 3.4], [5.77, 7.693, 3.4], [5.77, 3.846, 3.4], [3.846, 3.846, 4.76], [3.846, 0.0, 4.76], [0.0, 3.846, 4.76], [0.0, 0.0, 4.76], [3.897, 5.764, 6.193], [3.756, 1.939, 6.127], [7.74, 5.79, 6.136], [7.604, 1.9, 6.03], [1.74, 1.783, 7.436], [5.876, 5.867, 7.541], [1.948, 5.69, 7.571], [5.74, 1.931, 7.419], [6.234, 3.856, 8.721], [1.019, 3.695, 8.755], [1.923, -0.079, 9.012], [6.145, 7.826, 8.921], [3.573, 2.255, 9.33], [4.116, 7.41, 9.985], [2.417, 5.233, 10.445], [5.126, 3.872, 10.809], [1.332, 2.756, 11.009], [-0.139, 6.698, 11.343], [6.36, 1.408, 11.518], [2.161, 0.374, 11.786], [4.871, 6.148, 12.228], [7.457, 4.363, 12.526], [3.397, 3.21, 12.947], [2.211, 5.782, 13.341], [4.927, 0.653, 13.686], [0.716, 1.993, 13.545], [7.437, 7.117, 14.205], [4.417, 5.648, 15.088], [6.058, 2.736, 14.867], [2.652, 0.732, 14.982], [1.349, 4.035, 15.208], [5.278, 0.355, 16.527], [1.857, 6.367, 16.698], [6.758, 5.052, 16.607], [3.699, 3.193, 16.573], [0.422, 1.562, 16.562], [4.329, 5.672, 18.026], [1.296, 3.973, 18.119], [6.005, 2.641, 18.047], [2.821, 0.977, 18.033], [-0.304, 7.181, 18.194], [5.116, 0.283, 19.708], [2.044, 6.37, 19.745], [6.667, 4.854, 19.744], [3.628, 3.321, 19.718], [0.538, 1.746, 19.757], [4.359, 5.648, 21.666], [1.291, 4.055, 21.676], [5.917, 2.555, 21.688], [2.843, 1.025, 21.669], [-0.267, 7.144, 21.68], [5.134, 0.266, 23.291], [2.046, 6.402, 23.31], [6.658, 4.845, 23.326], [3.604, 3.388, 23.364], [0.554, 1.7, 23.366], [4.492, 5.71, 24.855], [1.204, 4.074, 24.735], [5.913, 2.518, 24.774], [2.94, 1.004, 24.777], [-0.405, 7.15, 24.853]]}, "structure_relaxed_in_r2scan": {"lattice_angstrom": [[7.693, 0.0, 0.0], [0.0, 7.693, 0.0], [-1.85, -1.433, 40.258]], "species": ["Zr", "Zr", "Zr", "Zr", "Zr", "Si", "Si", "Si", "Zr", "Zr", "Zr", "Zr", "Si", "Si", "Si", "Si", "Si", "Si", "Si", "Si", "Si", "Si", "Si", "Si", "Si", "Si", "Si", "Si", "Si", "Si", "Si", "Si", "Si", "Si", "Si", "Si", "Si", "Si", "Si", "Si", "Si", "Si", "Si", "Si", "Si", "Si", "Si", "Si", "Si", "Si", "Si", "Si", "Si", "Si", "Si", "Si", "Si", "Si", "Si", "Si", "Si", "Si", "Si", "Si", "Si", "Si", "Si", "Si", "Si", "Si", "Si", "Si", "Zr", "Si", "Zr", "Si", "Si", "Si", "Zr", "Zr", "Zr", "Zr", "Zr", "Si", "Si", "Si", "Zr", "Zr", "Zr", "Zr", "Zr", "Ag", "Ag", "Ag", "Ag", "Ag", "Ag", "Ag", "Ag", "Ag", "Ag", "Zr", "Zr", "Zr", "Zr", "Zr", "Zr", "Zr", "Zr", "Zr", "Zr", "Ag", "Ag", "Ag", "Ag", "Ag", "Ag", "Ag", "Ag", "Ag", "Ag"], "cartesian_positions_angstrom": [[3.908, 0.107, -14.001], [5.421, 4.612, -13.805], [2.326, 3.251, -13.812], [0.864, 6.365, -13.584], [7.093, 1.629, -13.313], [0.011, 4.113, -12.605], [3.366, 5.684, -12.466], [4.381, 2.142, -12.4], [2.194, 0.317, -11.42], [5.521, 7.429, -11.416], [2.022, 3.831, -10.882], [5.743, 3.811, -10.752], [0.097, 5.876, -10.677], [7.644, 1.776, -10.481], [3.91, 1.814, -10.02], [3.802, 5.842, -10.073], [5.951, 5.953, -8.936], [1.79, 1.77, -8.858], [1.752, 5.833, -8.893], [5.938, 1.826, -8.804], [1.888, 3.818, -7.579], [5.811, 3.905, -7.592], [1.897, -0.049, -7.414], [5.803, 7.686, -7.385], [3.851, 3.853, -6.216], [3.841, -0.008, -6.096], [-0.0, 3.85, -6.163], [0.012, -0.004, -6.05], [3.846, 5.77, -4.76], [3.846, 1.923, -4.76], [0.0, 5.77, -4.76], [0.0, 1.923, -4.76], [5.77, 1.923, -3.4], [5.77, 5.77, -3.4], [1.923, 1.923, -3.4], [1.923, 5.77, -3.4], [5.77, 3.846, -2.04], [5.77, 7.693, -2.04], [1.923, 3.846, -2.04], [1.923, 7.693, -2.04], [0.0, 0.0, -0.68], [0.0, 3.846, -0.68], [3.846, 0.0, -0.68], [3.846, 3.846, -0.68], [0.0, 1.923, 0.68], [0.0, 5.77, 0.68], [3.846, 1.923, 0.68], [3.846, 5.77, 0.68], [1.923, 5.77, 2.04], [1.923, 1.923, 2.04], [5.77, 5.77, 2.04], [5.77, 1.923, 2.04], [1.923, 7.693, 3.4], [1.923, 3.846, 3.4], [5.77, 7.693, 3.4], [5.77, 3.846, 3.4], [3.846, 3.846, 4.76], [3.846, 0.0, 4.76], [0.0, 3.846, 4.76], [0.0, 0.0, 4.76], [3.89, 5.77, 6.198], [3.724, 1.943, 6.112], [7.734, 5.782, 6.149], [7.596, 1.906, 6.038], [1.726, 1.778, 7.464], [5.867, 5.92, 7.565], [1.942, 5.703, 7.59], [5.706, 1.988, 7.387], [6.207, 3.892, 8.742], [1.011, 3.714, 8.795], [1.958, -0.078, 9.058], [6.198, 7.92, 8.896], [3.577, 2.24, 9.346], [4.196, 7.446, 10.036], [2.436, 5.22, 10.459], [5.137, 3.809, 10.871], [1.323, 2.737, 11.081], [-0.059, 6.612, 11.419], [6.416, 1.327, 11.517], [2.226, 0.355, 11.812], [4.91, 6.127, 12.242], [7.39, 4.293, 12.624], [3.356, 3.162, 12.965], [2.171, 5.747, 13.345], [4.907, 0.663, 13.664], [0.732, 1.945, 13.576], [7.433, 7.063, 14.281], [4.425, 5.631, 15.084], [6.078, 2.705, 14.922], [2.661, 0.705, 15.009], [1.39, 4.016, 15.243], [5.263, 0.309, 16.559], [1.89, 6.345, 16.747], [6.759, 5.006, 16.626], [3.724, 3.162, 16.582], [0.443, 1.544, 16.61], [4.357, 5.614, 18.081], [1.294, 3.958, 18.171], [5.986, 2.587, 18.103], [2.838, 0.97, 18.097], [-0.303, 7.143, 18.223], [5.119, 0.24, 19.754], [2.064, 6.349, 19.776], [6.669, 4.816, 19.781], [3.618, 3.29, 19.764], [0.54, 1.732, 19.794], [4.366, 5.611, 21.691], [1.294, 4.046, 21.702], [5.908, 2.523, 21.718], [2.85, 0.984, 21.704], [-0.257, 7.122, 21.684], [5.143, 0.21, 23.359], [2.057, 6.366, 23.299], [6.661, 4.828, 23.359], [3.599, 3.351, 23.361], [0.538, 1.704, 23.347], [4.456, 5.635, 24.929], [1.243, 4.043, 24.757], [5.888, 2.508, 24.819], [2.899, 0.98, 24.786], [-0.341, 7.155, 24.871]]}}], "notes_on_the_results": {"notes": ["at electron barriers under 0.11 eV the Fermi level is inside r²SCAN's own conduction band, whose electrons may hold the barrier up", "in its cell the two crystals have mixed, so the interface isn't abrupt: the barrier there is that of the mixed layer found, and not of the contact's own crystal and face, and the interface energy includes the heat of that reaction, as far as this thin cell and short search let it go", "the search could add or remove atoms at the chemical potentials given, as if from a reservoir, and the interface energy includes what that gained; had the two crystals been their only source, with pure elements left over, the same cells would give −0.78 J/m², or less if those elements reacted in turn"]}, "run_times": ["structure search with the learned potential PET-MAD (121 atoms): 405 s on 16 vCPUs (Intel Xeon).", "r²SCAN relaxation in our DFT code (121 atoms): 129 s on 16 vCPUs (AMD EPYC).", "r²SCAN single point in our DFT code (121 atoms): 456 s on 16 vCPUs (AMD EPYC)."]}